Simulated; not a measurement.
{"formula": "Sc2InN", "space_group": "Cmcm", "property": "plasma frequency and Fermi velocity", "method": {"name": "r²SCAN", "program": "The DFT code and BoltzTraP2 26.3.1", "known_error": "In our tests on 28 metals, its plasma frequencies missed the measured ones by 13% in the median and were mostly too high, most of all in the magnets Fe and FeSn, at 1.7 and 2.6 times the measured."}, "notes": ["BoltzTraP2 interpolated the bands from 292 irreducible k-points. The sums over the Fermi surface are at 300 K, without spin–orbit coupling. The plasma frequency is Drude's, unscreened. All electrons are taken to have one mean free path λ, which isn't calculated. Correlations that make electrons heavier are left out.", "These are the figures of the magnetic order that is given, and can change much with that order."], "caution": "The crystal's structure or ground state is in some doubt; see the notes after the results.", "values": {"plasma_frequency_eV": 3.53, "rms_fermi_velocity_1e5_m_per_s": 4.93, "resistivity_times_mean_free_path_1e-16_ohm_m2": 20.8, "lowest_plasma_frequency_eV": 2.48, "highest_plasma_frequency_eV": 4.94, "resistivity_times_mean_free_path_along_best_axis_1e-16_ohm_m2": 11.8, "resistivity_times_mean_free_path_along_worst_axis_1e-16_ohm_m2": 38.5, "spin_polarisation_of_current_percent": 14}, "structure": {"cell": {"a": 3.265, "b": 18.291, "c": 4.515}, "sites": [["Sc", "4c", 0, 0.1202, 0.25], ["Sc", "4c", 0, 0.2862, 0.25], ["In", "4c", 0, 0.4538, 0.25], ["N", "4c", 0, 0.703, 0.25]], "relaxed_in": "r²SCAN", "starting_structure": "a calculated one from the Alexandria database"}, "ground_state": {"method": "r²SCAN", "program": "dft", "energy_above_hull_meV_per_atom": 80, "magnetic_order": "ferromagnetic", "kind_of_order_is_decided_in_this_method": false}, "notes_on_the_results": {"notes": ["The plasma frequency is 4.94 eV along a, 2.60 along c and 2.48 along b, with a root mean square of 3.53.", "The resistivity times λ is 11.8 × 10⁻¹⁶ Ω m² along a, 29.7 along c and 38.5 along b, with a harmonic mean of 20.8.", "The mean plasma frequency is 2.67 eV for the majority spin and 2.31 eV for the minority spin, which add in squares. In these sums the two spins have 0.15 and 0.18 states per eV and atom, with root-mean-square velocities of 5.55 and 4.36 × 10⁵ m/s. With one relaxation time, the current's spin polarisation is 14%, in favour of the majority spin.", "The remaining notes are on the crystal's structure and ground state.", "The magnetic order is undecided, since a rougher run with opposed spins, which are slight within the atomic spheres, ended near or below parallel spins and wasn't followed up. DFT often gives a metal weak moments that the real one lacks, so this one's may not be real."]}, "run_times": {"this_property": ["r²SCAN single point with band energies, 3 runs (8 atoms, 640 k-points, spin-polarised): from 14 s (bands at 108 k-points) to 19 s (bands at 320 k-points) on 16 vCPUs (AMD EPYC), summing to 50 s.", "BoltzTraP2, band interpolation and Boltzmann transport, 2 runs (8 atoms): 4 s (9 bands, 108 irreducible k-points) and 5 s (10 bands, 292 irreducible k-points) on 4 vCPUs (AMD EPYC).", "Together these used 14 vCPU-minutes."]}}